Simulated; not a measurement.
{"formula": "Tc3Pt", "space_group": "P6_3/mmc", "property": "plasma frequency and Fermi velocity", "method": {"name": "r²SCAN", "program": "The DFT code and BoltzTraP2 26.3.1", "known_error": "In our tests on 28 metals, its plasma frequencies missed the measured ones by 13% in the median and were mostly too high, most of all in the magnets Fe and FeSn, at 1.7 and 2.6 times the measured."}, "notes": ["BoltzTraP2 interpolated the bands from 2376 irreducible k-points. The sums over the Fermi surface are at 300 K, without spin–orbit coupling. The plasma frequency is Drude's, unscreened. All electrons are taken to have one mean free path λ, which isn't calculated. Correlations that make electrons heavier are left out."], "values": {"plasma_frequency_eV": 5.42, "rms_fermi_velocity_1e5_m_per_s": 6.99, "resistivity_times_mean_free_path_1e-16_ohm_m2": 12.3, "lowest_plasma_frequency_eV": 4.99, "highest_plasma_frequency_eV": 6.19, "resistivity_times_mean_free_path_along_best_axis_1e-16_ohm_m2": 9.25, "resistivity_times_mean_free_path_along_worst_axis_1e-16_ohm_m2": 14.8}, "structure": {"cell": {"a": 5.514, "c": 4.363}, "sites": [["Tc", "6h", 0.8425, 0.685, 0.25], ["Pt", "2c", "1/3", "2/3", 0.25]], "relaxed_in": "r²SCAN", "starting_structure": "a calculated one from the Materials Project"}, "ground_state": {"method": "r²SCAN", "program": "dft", "energy_above_hull_meV_per_atom": 0, "magnetic_order": "none"}, "notes_on_the_results": {"notes": ["The plasma frequency is 4.99 eV in the ab plane and 6.19 along c, with a root mean square of 5.42. On their own k-mesh, these sums have 0.33 states per eV and atom at the Fermi level.", "The resistivity times λ is 14.8 × 10⁻¹⁶ Ω m² in the ab plane and 9.25 along c, with a harmonic mean of 12.3."]}, "run_times": {"this_property": ["r²SCAN single point with band energies, 2 runs (8 atoms, 441 k-points): 23 s (bands at 72 k-points) and 28 s (bands at 152 k-points) on 4 vCPUs (Intel Xeon).", "r²SCAN single point with band energies, 8 runs (8 atoms, 441 k-points): from 6 s (bands at 320 k-points) to 23 s (bands at 1,188 k-points) on 16 vCPUs, summing to 1.8 min.", "BoltzTraP2, band interpolation and Boltzmann transport, 5 runs (8 atoms): from 15 s (10 bands, 152 irreducible k-points) to 64 s (11 bands, 2,376 irreducible k-points) on 4 vCPUs (AMD EPYC), summing to 2.3 min.", "Together these used 42 vCPU-minutes."]}}